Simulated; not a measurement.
{"formula": "Na2PtRh2O6", "space_group": "C2/m", "property": "Bader charges", "method": {"name": "r²SCAN, with Bader's analysis of the density", "program": "our DFT code", "known_error": "In our tests on over 100 crystals, our DFT code's and VASP's mean charges of an element differed by 0.01 e in the median, and by about 0.3 e at most, in perchlorates, where our DFT code's match a calculation with all the electrons."}, "notes": ["A Bader charge is not an oxidation state: in a salt it's usually smaller, and in an alloy it also counts how the atoms share the space.", "Our own script averages the atoms' charges, and gives any maximum of the density on a bond between two like atoms of a non-metal or metalloid to those atoms.", "The values leave out spin–orbit coupling.", "The remaining notes are on the crystal's structure and ground state.", "In our tests on compounds of Rh, Ir, Pd, Pt or Au with oxygen or a halogen, the gap in r²SCAN was typically 30 to 50% narrower than HSE06's, which may itself be too wide."], "values": {"mean_charges_e": {"Na": 0.89, "Pt": 1.51, "Rh": 1.32, "O": -0.99}, "mean_basin_volumes_Å3": {"Na": 8.0, "Pt": 13.2, "Rh": 12.5, "O": 12.6}}, "structure": {"cell": {"a": 5.359, "b": 9.275, "c": 5.56, "beta": 109.2}, "sites": [["Na", "4g", 0, 0.1689, 0], ["Pt", "2c", 0, 0, 0.5], ["Rh", "4h", 0, 0.3342, 0.5], ["O", "4i", 0.2618, 0, 0.3055], ["O", "8j", 0.2291, 0.167, 0.6918]], "relaxed_in": "r²SCAN", "starting_structure": "a calculated one from the Alexandria database"}, "ground_state": {"method": "r²SCAN", "program": "our DFT code", "energy_above_hull_meV_per_atom": 19, "magnetic_order": "none"}, "run_times": {"this_property": ["Our DFT code, r²SCAN single point with Bader charges (11 atoms, 288 k-points): 29 s on 4 vCPUs (Intel Xeon)."]}}